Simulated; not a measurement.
{"formula": "ErCu4Ag", "space_group": "F-43m", "property": "orbital make-up of the electronic states", "method": {"name": "r²SCAN, with Löwdin's projections of the states", "program": "our DFT code", "known_error": "In our tests on 61 crystals, our DFT code and VASP agreed within 0.05 eV on a centre and 1 point on a share nine times in ten, but another choice of orbitals often changes a share by 10 to 60% of itself, and typically moves a centre by 0.1 eV, or by 0.3 for an early metal's d and 0.7 for a metal's p."}, "notes": ["Our DFT code projects the states on free atoms' orbitals, made orthogonal by Löwdin's method, and our own script averages over energy, so counts and shares are approximate.", "A shell's centre is the mean energy of the middle 80% of its filled states, over all its element's atoms, and its marks are the means around their 10% and 90% points. Its count includes its share of the bonds, so a formally empty shell has one too.", "Energies are from the Fermi level, and states are counted down to −12 eV, or −17 for Er 5d. A shell may have gaps between its marks, so its centre is a mean and needn't be a level. Weight in a distant band can pull a mark far out, and the centre too.", "Densities of states are of both spins, and are converged to about 5%, except beside narrow peaks and in dips. Those at the Fermi level are averaged over about 0.1 eV, so beside a steep edge they take in its tail.", "The d shell of Er is wide enough to take in part of the neighbours' states, so its weight in the filled states and at the Fermi level can be too high.", "The remaining notes are on the crystal's structure and ground state.", "Er is calculated as trivalent, with its 4f electrons held in the core, so their moment and levels are left out. Its PAW file is pslibrary's, regenerated with an added f projector that was set by agreement with VASP."], "caution": "Some of these results are doubtful; see the notes after them.", "values": {"filled_shells": {"Er 5d": {"electrons_per_atom": 2.6, "centre_eV": -2.76, "lower_mark_eV": -5.8, "upper_mark_eV": -0.2}, "Cu 3d": {"electrons_per_atom": 9.7, "centre_eV": -3.14, "lower_mark_eV": -4.4, "upper_mark_eV": -2.1}, "Ag 4d": {"electrons_per_atom": 9.8, "centre_eV": -5.15, "lower_mark_eV": -5.8, "upper_mark_eV": -3.4}}, "states_at_the_fermi_level_per_eV_per_atom": 0.56, "mean_states_per_eV_per_atom_in_ranges_from_the_fermi_level": {"−1.5 to 0 eV": 0.33, "−0.3 to 0 eV": 0.58, "0 to 0.3 eV": 0.41, "0 to 1.5 eV": 0.23}, "shares_at_the_fermi_level_percent": {"Er 5d": 32, "Cu 3d": 22, "Ag 4d": 1, "the rest": 46}, "states_at_the_fermi_level_per_eV_per_atom_of_its_element": {"Er 5d": 1.09, "Cu 3d": 0.18, "Ag 4d": 0.026}}, "structure": {"cell": {"a": 7.041}, "sites": [["Er", "4a", 0, 0, 0], ["Cu", "16e", 0.6241, 0.6241, 0.6241], ["Ag", "4c", 0.25, 0.25, 0.25]], "relaxed_in": "r²SCAN", "starting_structure": "a calculated one from the Materials Project"}, "ground_state": {"method": "r²SCAN", "program": "our DFT code", "energy_above_hull_meV_per_atom": 0, "magnetic_order_without_4f_moments": "none"}, "notes_on_the_results": {"notes": ["Within 1.5 eV of the Fermi level the density of states, per eV and atom and averaged over about 0.1 eV, is highest (0.61) at −0.20 eV. It stays above half of that from −0.58 to +0.68 eV. Within 1.5 eV of the Fermi level it is lowest (0.032) at +1.30 eV.", "The rest of the states lies in shells that aren't named, such as most elements' outer s, or in no orbital, as between the atoms. At the Fermi level it is so large that the named shells are a poor description. Most metals' empty p shells aren't projected on, so their neighbours' counts and shares take in part of that weight."]}, "run_times": {"this_property": ["Our DFT code, r²SCAN single point with density of states (6 atoms, 9×9×9 k-mesh, 16×16×16 k-mesh for the density of states): 33 s on 4 vCPUs (AMD EPYC)."]}}